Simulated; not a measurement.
{"formula": "Cd3BeO4", "space_group": "Pmn2_1", "property": "band gap under pressure", "method": {"name": "r²SCAN, from cells of slightly less and more volume with the shape and atoms relaxed, at 0 K", "program": "dft", "known_error": "In our tests of r²SCAN on nine mostly stiff crystals without moments, the gap's dE/d ln V was on average 1.0 eV from the measured one and its dE/dP 7 meV per GPa, though a soft crystal's error per GPa can be many times that."}, "notes": ["The remaining notes are on the crystal's structure and ground state.", "The gap of an oxide of Zn, Cd, In or tetravalent Sn in r²SCAN is often half the real one."], "caution": "Some of these results are doubtful; see the notes after them.", "values": {"gap_slope_with_pressure_meV_per_GPa": 5.6, "gap_slope_with_log_volume_eV": -0.72, "least_direct_gap_slope_with_log_volume_eV": -0.72, "hydrostatic_bulk_modulus_GPa": 129}, "structure": {"cell": {"a": 6.666, "b": 5.839, "c": 5.415}, "sites": [["Cd", "2a", 0, 0.1474, 0], ["Cd", "4b", 0.2449, 0.3259, 0.4961], ["Be", "2a", 0, 0.8228, 0.4931], ["O", "2a", 0, 0.0914, 0.5959], ["O", "2a", 0, 0.818, 0.1909], ["O", "4b", 0.2081, 0.6884, 0.5922]], "relaxed_in": "r²SCAN", "starting_structure": "a calculated one from the Alexandria database"}, "ground_state": {"method": "r²SCAN", "program": "dft", "energy_above_hull_meV_per_atom": 107, "band_gap_eV": 0.86, "magnetic_order": "none"}, "notes_on_the_results": {"notes": ["With 2% less and more volume (steps of 0.02 in ln V), and the shape and atoms relaxed, the pressure changes by +2.70 and −2.47 GPa, which is a bulk modulus of 129 GPa. Each 1% of volume changes a by 0.40%, b by 0.32% and c by 0.28%.", "The r²SCAN gap changes by +14 meV when squeezed and by −15 meV when stretched, so dE/d ln V is −0.72 eV and dE/dP is 5.6 meV per GPa.", "The gap stays direct, so the least direct gap has nearly the same slope.", "A slope of under 1 eV in the volume is within the method's error, so even its sign is unsure."]}, "run_times": {"this_property": ["r²SCAN relaxation in a fixed cell, 6 runs (16 atoms, 200 k-points): from 14 s (2 steps) to 22 s (4 steps) on 16 vCPUs (AMD EPYC), summing to 1.8 min.", "r²SCAN single point with band energies, 2 runs (16 atoms, 120 k-points, bands at 42 k-points): 50 to 52 s each on 4 vCPUs (AMD EPYC).", "r²SCAN single point with band energies (16 atoms, 120 k-points, bands at 42 k-points): 15 s on 16 vCPUs (AMD EPYC).", "Together these used 40 vCPU-minutes."]}}